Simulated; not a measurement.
{"formula": "Fe5SiC", "space_group": "Cmc2_1", "property": "relaxed structure and formation energy", "method": {"name": "r²SCAN", "program": "dft", "known_error": "On magnetic metals in our tests, it missed measured formation enthalpies by 0.08 eV per atom and volumes by 2% on average. Its competing phases and elements may have used any of our builds. Put on one zero, their energies agreed within 0.13 meV per atom in nine of ten, but about one magnetic run in fifty ended in another state."}, "notes": ["A learned potential took the relaxation's first steps, and DFT finished it. No distortion of lower symmetry was looked for, except any that an order of spins or orbitals brings, so the crystal may be unstable against one.", "The hull is built from a list of measured and predicted phases of these elements, in the same method. Most of those were relaxed by a learned potential and then loosely by DFT, which in a few left the potential's cell as it was.", "In our tests the cohesive energies of 22 transition metals missed by 0.4 eV per atom on average, and a compound carries its elements' errors in proportion.", "The states at the Fermi level are averaged over about 0.1 eV.", "A label such as Fe1 counts that element's sites, in the structure's order.", "r²SCAN puts the magnetic metals Cr, Fe and Co too low in energy beside many of their compounds, so one that has been made can seem unstable, most of all where that element is among its competing phases. In our tests, the formation energies of CoSb, Co₂P, Zr₂Co, HfCo₂, FeGe, FeSi and Cr₃Si lay about 0.1 to 0.2 eV per atom above measured ones, but those of Pt's alloys with Cr or Fe (CrPt₃, FePt, FePt₃ and Fe₃Pt) lay about as far below.", "r²SCAN can give a metal moments that are too large, or that the real one lacks, and can choose the wrong order."], "structure": {"cell": {"a": 10.031, "b": 7.897, "c": 7.425}, "sites": [["Fe", "4a", 0, 0.0386, 0.0239], ["Fe", "4a", 0, 0.3445, 0.5], ["Fe", "8b", 0.1195, 0.3192, 0.9977], ["Fe", "8b", 0.1242, 0.4953, 0.2501], ["Fe", "8b", 0.1519, 0.1588, 0.3147], ["Fe", "8b", 0.1525, 0.1649, 0.6911], ["Si", "8b", 0.2477, 0.0776, 1.0019], ["C", "4a", 0, 0.2982, 0.2145], ["C", "4a", 0, 0.3128, 0.7815]], "relaxed_in": "r²SCAN", "before_relaxation": {"source": "a calculated one from the Materials Project", "space_group": "Cmc2_1", "cell": {"a": 9.926, "b": 7.941, "c": 7.414}, "sites": [["Fe", "4a", 0, 0.0333, 0], ["Fe", "4a", 0, 0.3479, 0.4914], ["Fe", "8b", 0.1208, 0.3135, 0.9902], ["Fe", "8b", 0.1247, 0.4978, 0.2411], ["Fe", "8b", 0.1473, 0.1591, 0.3024], ["Fe", "8b", 0.1481, 0.1618, 0.6813], ["Si", "8b", 0.2473, 0.0738, 0.9918], ["C", "4a", 0, 0.3061, 0.2026], ["C", "4a", 0, 0.3113, 0.7772]]}}, "values": {"formation_energy_eV_per_atom": -0.067, "energy_above_hull_meV_per_atom": 68, "cohesive_energy_eV_per_atom": 5.15, "band_gap_eV": 0.0, "states_at_fermi_level_per_eV_per_atom": 0.48, "unenhanced_sommerfeld_coefficient_mJ_per_K2_per_mol_of_atoms": 1.12, "density_g_per_cm3": 7.21, "volume_Å3_per_atom": 10.5, "magnetic_order": "ferromagnetic", "kind_of_order_is_decided_in_this_method": true, "net_moment_μB_per_formula_unit": 11.55, "dimensions_of_bonding": 3, "is_polar": true, "nearest_neighbours_Å": {"Fe–C": 1.98, "Fe–Si": 2.3}, "neighbours": {"Fe1": "2 C at 2.49 and 2.82 Å, 2 Si at 2.51 Å and 11 Fe at 2.53 to 3.07 Å [1 more C at 3.37 Å]", "Fe2": "2 C at 2.11 and 2.15 Å (163° apart), 10 Fe (8 at 2.52 to 2.57 and 2 at 2.91 Å) and 2 Si at 2.60 Å", "Fe3 and Fe4": "2 C at 1.98 to 2.01 Å (103 to 106° apart), 2 Si at 2.30 to 2.44 Å and 9 Fe at 2.33 to 2.91 Å", "Fe5": "1 C at 2.02 Å, 3 Si (1 at 2.52, 1 at 2.59 and 1 at 2.70 Å) and 10 Fe at 2.52 to 2.81 Å", "Fe6": "1 C at 2.04 Å, 11 Fe at 2.52 to 3.07 Å and 3 Si (1 at 2.56, 1 at 2.59 and 1 at 2.67 Å)", "Si": "12 Fe at 2.30 to 2.70 Å [icosahedron]", "C1": "8 Fe (7 at 2.01 to 2.15 and 1 at 2.49 Å)", "C2": "8 Fe (7 at 1.98 to 2.11 and 1 at 2.82 Å)"}, "shortest_distances_of_other_pairs_Å": {"Si–Si": 3.91}, "lowest_mixture_of_other_formulas": [{"formula": "Fe13Si2", "space_group": "C2/m", "share_of_atoms": 0.612, "formation_energy_eV_per_atom": -0.133, "structure_is_by_analogy": true}, {"formula": "Fe3Si", "space_group": "Pm-3n", "share_of_atoms": 0.245, "formation_energy_eV_per_atom": -0.217, "structure_is_from": "our own calculations"}, {"formula": "C", "share_of_atoms": 0.143}], "energy_above_that_mixture_meV_per_atom": 68}, "notes_on_the_results": {"notes": ["The formation energy is relative to ferromagnetic bcc Fe, diamond Si and graphite.", "The Fe₃Si in the mixture lies 15 meV per atom below a measured form, which is in space group Fm-3m (COD 9015475).", "No other structure of this formula was found to lie lower."]}, "run_times": {"relaxation_and_ground_state": ["The learned potential PET-OMat, first guess at the structure, which DFT may not use (28 atoms): 10 s on 4 vCPUs (AMD EPYC).", "r²SCAN single point (28 atoms, 36 k-points, spin-polarised): 87 s on 4 vCPUs (Intel Xeon).", "r²SCAN single point, 59 runs: from 19 s (28 atoms, 150 k-points, light settings) to 6.8 min (28 atoms, 150 k-points, spin-polarised, light settings) on 16 vCPUs (Intel Xeon), summing to 86 min.", "r²SCAN relaxation, 6 runs (spin-polarised): from 2.3 min (28 atoms, 144 k-points, 9 steps) to 5.0 min (56 atoms, 72 k-points, 4 steps) on 16 vCPUs (Intel Xeon), summing to 22 min.", "r²SCAN single point, with its SCF unconverged (28 atoms, 150 k-points, spin-polarised, light settings): 14 min on 16 vCPUs (Intel Xeon).", "r²SCAN single point (28 atoms, 150 k-points, spin-polarised, light settings): 7.1 min on 32 vCPUs (Intel Xeon).", "r²SCAN single point with band energies (28 atoms, 320 k-points, bands at 172 k-points, spin-polarised): 7.0 min on 16 vCPUs (Intel Xeon).", "Together these used 38 vCPU-hours."]}}